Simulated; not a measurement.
{"material": "amorphous Sc₀.₈Nb₀.₂O₁.₇ on 4H-SiC", "family": "amorphous insulators on GaN and silicon carbide", "design": {"channel": "4H-SiC", "host": "Sc", "guest": "Nb", "share": 0.2, "nitrogen": 0}, "what": "one cell of amorphous Sc₀.₈Nb₀.₂O₁.₇", "formula": "Nb8Sc32O68", "method": "Quenched from the melt with the learned potential PET-MAD, which also gave the vibrations, and relaxed with its cell in r²SCAN (our DFT code). The gap with vibrations is from one snapshot, so its difference from the gap at rest is noisy. A gap is at Γ. It passes over one filled level for every 20 anions, and up to as many empty ones that are spread over fewer than ten atoms. The number of empty levels that are passed over is 1 in r²SCAN, 1 in HSE06, and in dielectric-dependent PBE0 1 at rest and 3 in the snapshot. So those four gaps may not all end on the same level. With 1 empty level passed over in each, and the same filled ones, the gaps would be 3.81, 4.91, 5.39 and 4.68 eV. Our DFT code is version 0.2.0, and VASP is version 6.6.1, in our patched build r10. PET-MAD gives forces in two ways, as the gradient of its energy and by a quicker direct prediction, which needn't agree with it. This cell was quenched with the gradient, and the glasses in the method's own check against measurements with the direct forces. The optical permittivity is from r²SCAN in VASP.", "check_against_measurements": {"summary": "Barriers for holes were compared with 18 photoemission values from three groups, mostly of simple oxides on GaN. A change of insulator within one group's values was 0.63 eV off, against 1.03 eV for predicting no change, but among the metal oxides alone it was hardly better than predicting no change. Barriers for electrons failed the same check (1.6 eV off, no better than no change), and oxynitrides, the interface's own dipole and the other properties are unchecked.", "properties": {"barrier for holes": {"bar": "missed, with an error in a change of 0.63 eV, where 0.5 was allowed and predicting no change gives 1.03", "least_change_taken_as_resolved": "0.65 eV"}}, "failed": {"barrier for electrons": "an error in a change of 1.63 eV, against a bar of 0.50 and 1.60 for predicting no change"}}, "known_limit": "Against 12 measured cases on GaN and SiC, ten of this method's conduction edges were within about 0.8 eV, as often high as low. MgO's was about 3 eV too low, and that of an oxide of Al and Ti 1.5 eV too high. So a change in the barrier for electrons between insulators was no better than predicting none.", "caveats": ["By our own rule, a cell is partly crystallised if its cations' strongest Bragg peak is over half a perfect crystal's. Glassy ones have 0.15 to 0.4 of it, and some lie between.", "The hybrid's gaps of these glasses can miss those of real films by about 2 eV either way. Silica's is 9.9 eV against a measured 8.9 (Afanas'ev and Stesmans, 2000), and MgO's barriers on GaN are 2.3 eV for holes and 0.1 for electrons, against a measured 1.2 and 2.8 (Supardan and colleagues, 2019)."], "quench_ps": 13.8, "partly_crystallised": false, "density_g_cm3": 4.076, "optical_permittivity_zz": 4.556, "gap_ev": {"r2scan": 3.811, "hse06": 4.906, "dielectric_dependent_pbe0": 5.393, "dielectric_dependent_pbe0_with_vibrations": 4.962}, "cations": {"Nb": {"anions_around": 5.625, "median_bond_angstrom": 1.967}, "Sc": {"anions_around": 6.0, "median_bond_angstrom": 2.12}}, "largest_force_left_ev_angstrom": 0.038, "structure_from_learned_potential": {"lattice_angstrom": [[11.159, 0.0, 0.0], [0.0, 11.159, 0.0], [0.0, 0.0, 11.159]], "sites_fractional": [["Nb", 0.0915, 0.7663, 0.3602], ["O", 0.8559, 0.41, 0.6807], ["O", 0.1201, 0.3912, 0.6338], ["Sc", 0.4524, 0.1777, 0.0397], ["Sc", 0.4926, 0.8869, 0.0282], ["O", 0.1809, 0.4855, 0.8466], ["O", 0.7166, 0.4705, 0.9808], ["Sc", 0.1718, 0.8322, 0.7316], ["O", 0.6352, 0.111, 0.3287], ["O", 0.3277, 0.0968, 0.3496], ["O", 0.1841, 0.7264, 0.2066], ["O", 0.6968, 0.7977, 0.3299], ["O", 0.4191, 0.2526, 0.1993], ["O", 0.9064, 0.0789, 0.3597], ["Sc", 0.2788, 0.8916, 0.1718], ["Nb", 0.9476, 0.0753, 0.7938], ["Sc", 0.8686, 0.5046, 0.2936], ["O", 0.2934, 0.6844, 0.7821], ["Nb", 0.3139, 0.3815, 0.9055], ["Sc", 0.1703, 0.1965, 0.6105], ["O", 0.8831, 0.7562, 0.0047], ["Nb", 0.4032, 0.0234, 0.7364], ["Sc", 0.7648, 0.3738, 0.845], ["Sc", 0.0061, 0.0142, 0.2171], ["O", 0.731, 0.2524, 0.5094], ["O", 0.1017, 0.6325, 0.6709], ["O", 0.3386, 0.7846, 0.0183], ["Sc", 0.9417, 0.9987, 0.5161], ["O", 0.5743, 0.0481, 0.6807], ["O", 0.6324, 0.4906, 0.5308], ["O", 0.7456, 0.9335, 0.5352], ["O", 0.4594, 0.91, 0.4512], ["Sc", 0.9741, 0.2766, 0.0643], ["Sc", 0.8853, 0.5536, 0.0176], ["O", 0.6013, 0.0636, 0.0263], ["Sc", 0.5521, 0.4729, 0.3548], ["O", 0.6247, 0.3321, 0.7221], ["O", 0.4508, 0.8666, 0.2114], ["O", 0.1606, 0.2477, 0.4414], ["Sc", 0.0483, 0.7841, 0.0664], ["Nb", 0.4643, 0.7203, 0.764], ["O", 0.2484, 0.5255, 0.497], ["Nb", 0.2391, 0.5352, 0.6595], ["Sc", 0.2264, 0.2307, 0.27], ["Sc", 0.6234, 0.9463, 0.401], ["Sc", 0.7973, 0.7487, 0.509], ["O", 0.8756, 0.1182, 0.6453], ["Sc", 0.4752, 0.1916, 0.3534], ["O", 0.0973, 0.7759, 0.8853], ["O", 0.1174, 0.0288, 0.5525], ["Sc", 0.1964, 0.0708, 0.9604], ["Sc", 0.4974, 0.4105, 0.621], ["Sc", 0.2746, 0.9756, 0.4677], ["O", 0.8001, 0.7645, 0.6863], ["Sc", 0.2342, 0.6528, 0.949], ["O", 0.2371, 0.2575, 0.9848], ["O", 0.4781, 0.3446, 0.956], ["O", 0.8316, 0.5782, 0.4631], ["O", 0.5316, 0.6162, 0.8671], ["O", 0.8307, 0.9755, 0.1214], ["O", 0.8986, 0.5941, 0.8383], ["O", 0.5398, 0.5437, 0.186], ["O", 0.0832, 0.1762, 0.1745], ["O", 0.6263, 0.7825, 0.08], ["O", 0.8092, 0.6164, 0.1758], ["O", 0.9238, 0.3678, 0.4218], ["O", 0.8084, 0.2125, 0.1147], ["O", 0.151, 0.9375, 0.3163], ["O", 0.5675, 0.7609, 0.6339], ["O", 0.203, 0.4055, 0.2771], ["Sc", 0.0088, 0.4762, 0.7718], ["O", 0.9406, 0.3791, 0.9163], ["O", 0.3436, 0.8639, 0.6512], ["Sc", 0.5483, 0.7196, 0.2365], ["Sc", 0.415, 0.7432, 0.5043], ["O", 0.4925, 0.6412, 0.3889], ["O", 0.9662, 0.8158, 0.4727], ["O", 0.336, 0.5128, 0.0135], ["O", 0.0928, 0.157, 0.7788], ["O", 0.7952, 0.9602, 0.8582], ["O", 0.718, 0.3958, 0.3218], ["O", 0.2498, 0.9703, 0.8224], ["O", 0.4685, 0.3405, 0.4543], ["O", 0.2306, 0.7808, 0.4583], ["O", 0.4179, 0.5896, 0.6347], ["O", 0.3461, 0.0328, 0.0634], ["Sc", 0.6978, 0.1776, 0.6735], ["Sc", 0.7907, 0.7931, 0.159], ["O", 0.0466, 0.5945, 0.3446], ["O", 0.9648, 0.1069, 0.9655], ["O", 0.9716, 0.4336, 0.158], ["O", 0.0772, 0.6044, 0.0378], ["Sc", 0.9114, 0.7716, 0.8275], ["O", 0.5119, 0.8769, 0.8334], ["Sc", 0.11, 0.4163, 0.4425], ["Sc", 0.7844, 0.2165, 0.335], ["Sc", 0.5454, 0.5059, 0.0173], ["Nb", 0.7871, 0.4186, 0.5278], ["O", 0.9989, 0.9237, 0.7362], ["O", 0.9683, 0.8235, 0.232], ["O", 0.3478, 0.3849, 0.7318], ["O", 0.1225, 0.9491, 0.0761], ["Nb", 0.7691, 0.0796, 0.0088], ["O", 0.3349, 0.1116, 0.6097], ["O", 0.4073, 0.1349, 0.8558], ["Sc", 0.1343, 0.5389, 0.1933], ["Sc", 0.6787, 0.8938, 0.712], ["O", 0.7783, 0.1885, 0.8494]]}, "structure_after_r2scan": {"lattice_angstrom": [[10.33, -0.386, -0.327], [-0.386, 11.42, -0.16], [-0.327, -0.16, 11.319]], "sites_fractional": [["Nb", 0.0766, 0.7686, 0.3646], ["O", 0.8265, 0.3644, 0.6669], ["O", 0.0668, 0.4568, 0.6105], ["Sc", 0.5158, 0.1749, 0.1229], ["Sc", 0.4861, 0.8712, 0.0005], ["O", 0.1665, 0.5136, 0.8097], ["O", 0.7198, 0.4519, 0.9585], ["Sc", 0.2075, 0.8462, 0.7765], ["O", 0.6248, 0.1195, 0.2864], ["O", 0.3478, 0.0975, 0.3639], ["O", 0.2042, 0.7288, 0.2447], ["O", 0.6756, 0.7805, 0.3005], ["O", 0.4374, 0.2795, 0.2443], ["O", 0.892, 0.0668, 0.3492], ["Sc", 0.3127, 0.957, 0.231], ["Nb", 0.9631, 0.0874, 0.8028], ["Sc", 0.8408, 0.5026, 0.2833], ["O", 0.3311, 0.7093, 0.7918], ["Nb", 0.3479, 0.3295, 0.9025], ["Sc", 0.1904, 0.2094, 0.6251], ["O", 0.8996, 0.7202, 0.9948], ["Nb", 0.4141, 0.0459, 0.7484], ["Sc", 0.7134, 0.4625, 0.7851], ["Sc", 0.0074, 0.0065, 0.2106], ["O", 0.6824, 0.2394, 0.5087], ["O", 0.0917, 0.712, 0.6783], ["O", 0.353, 0.7437, 0.051], ["Sc", 0.9227, 0.9907, 0.5027], ["O", 0.5902, 0.0596, 0.7201], ["O", 0.6368, 0.4936, 0.6015], ["O", 0.718, 0.9218, 0.5049], ["O", 0.4253, 0.8823, 0.4001], ["Sc", 0.0183, 0.2797, 0.0737], ["Sc", 0.9013, 0.5242, 0.0117], ["O", 0.6032, 0.0476, 0.0049], ["Sc", 0.4568, 0.4537, 0.3065], ["O", 0.5799, 0.3197, 0.7415], ["O", 0.4897, 0.9023, 0.1838], ["O", 0.1642, 0.2745, 0.4659], ["Sc", 0.0891, 0.772, 0.075], ["Nb", 0.5081, 0.7012, 0.7389], ["O", 0.2163, 0.578, 0.4899], ["Nb", 0.1937, 0.5853, 0.6587], ["Sc", 0.2458, 0.2418, 0.3081], ["Sc", 0.6062, 0.9347, 0.3447], ["Sc", 0.753, 0.7436, 0.4958], ["O", 0.8484, 0.0623, 0.6573], ["Sc", 0.5136, 0.2123, 0.4001], ["O", 0.1196, 0.7606, 0.9012], ["O", 0.1067, 0.046, 0.565], ["Sc", 0.2134, 0.0694, 0.978], ["Sc", 0.4554, 0.4051, 0.6298], ["Sc", 0.269, 0.983, 0.492], ["O", 0.8097, 0.7741, 0.6792], ["Sc", 0.2596, 0.6207, 0.9411], ["O", 0.2138, 0.2825, 0.9967], ["O", 0.4907, 0.2811, 0.9866], ["O", 0.8017, 0.5706, 0.4528], ["O", 0.6036, 0.6004, 0.8256], ["O", 0.8336, 0.9565, 0.103], ["O", 0.8953, 0.5524, 0.8152], ["O", 0.4923, 0.5394, 0.1597], ["O", 0.0958, 0.1741, 0.2076], ["O", 0.606, 0.7379, 0.0526], ["O", 0.7773, 0.5888, 0.1475], ["O", 0.9009, 0.3611, 0.4028], ["O", 0.8236, 0.1969, 0.1234], ["O", 0.1412, 0.9454, 0.3365], ["O", 0.5579, 0.7505, 0.5894], ["O", 0.2382, 0.422, 0.2899], ["Sc", 0.0028, 0.404, 0.775], ["O", 0.9716, 0.3764, 0.9414], ["O", 0.3405, 0.913, 0.6584], ["Sc", 0.4872, 0.7133, 0.2061], ["Sc", 0.3811, 0.7201, 0.4774], ["O", 0.45, 0.6261, 0.3594], ["O", 0.9348, 0.8148, 0.4576], ["O", 0.3958, 0.4931, 0.9348], ["O", 0.047, 0.2267, 0.7446], ["O", 0.8262, 0.9601, 0.8609], ["O", 0.664, 0.394, 0.3413], ["O", 0.3454, 0.949, 0.8881], ["O", 0.4326, 0.3528, 0.4642], ["O", 0.2064, 0.8022, 0.4865], ["O", 0.392, 0.5755, 0.6413], ["O", 0.353, 0.0817, 0.1083], ["Sc", 0.7092, 0.2081, 0.6921], ["Sc", 0.7874, 0.7692, 0.1345], ["O", 0.0179, 0.598, 0.3379], ["O", 0.0066, 0.116, 0.9758], ["O", 0.9724, 0.4315, 0.1723], ["O", 0.1128, 0.5896, 0.0511], ["Sc", 0.9328, 0.7228, 0.8157], ["O", 0.5632, 0.8445, 0.8194], ["Sc", 0.0955, 0.4299, 0.4407], ["Sc", 0.8052, 0.2077, 0.3085], ["Sc", 0.5901, 0.5542, 0.0161], ["Nb", 0.749, 0.4156, 0.5071], ["O", 0.0976, 0.9862, 0.811], ["O", 0.9707, 0.8107, 0.2186], ["O", 0.3075, 0.3448, 0.7257], ["O", 0.1501, 0.9446, 0.0989], ["Nb", 0.7808, 0.0735, 0.9971], ["O", 0.3622, 0.1269, 0.6074], ["O", 0.3173, 0.154, 0.8341], ["Sc", 0.1447, 0.5485, 0.2159], ["Sc", 0.7117, 0.9176, 0.7017], ["O", 0.8034, 0.1783, 0.8582]]}, "run_times": ["r²SCAN and HSE06 on the channel's crystal in our DFT code (8 atoms): 8 s on 16 vCPUs (Intel Xeon).", "melt and quench of the insulator on the channel with PET-MAD, 10 runs (277 atoms): 581 to 1,814 s each on 16 vCPUs (AMD EPYC, Intel Xeon).", "r²SCAN relaxation of the stack in our DFT code, 10 runs (373 atoms): 187 to 442 s each on 16 vCPUs (Intel Xeon).", "melt, quench and vibrations of the glass with PET-MAD, on its energy's gradient, 6 runs (108 atoms): 3,341 to 3,578 s each on 4 vCPUs (AMD EPYC).", "r²SCAN relaxation of the glass in our DFT code, 6 runs (108 atoms): 97 to 418 s each on 16 vCPUs (AMD EPYC, Intel Xeon).", "levels of the glass in our DFT code, once with HSE06 and twice with dielectric-dependent PBE0, 6 runs (108 atoms): 257 to 333 s each on 16 vCPUs (AMD EPYC)."]}